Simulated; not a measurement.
{"material": "amorphous Ga₁₇Se₈₃", "nominal_atomic_percent": {"Ga": 17.0, "Se": 83.0}, "how_its_cells_were_made": "A learned potential (a NEP) cooled 6 melts of about 100 atoms (starting temperature 1200 K) at 0.7 K/ps, under 0.3 GPa, and another, PET-MAD, annealed them. VASP, in r²SCAN+rVV10 without spin, then relaxed each glass's atoms and volume at 0 K. The melts were cooled under a load, which was chosen to bring six trial glasses near their measured densities. So fast a quench leaves more disorder than a real glass has, and the composition may really crystallise or unmix.", "cell": "Number 6 of 6. One cell's values scatter about the glass's.", "atoms_in_the_cell": {"Ga": 16, "Se": 81}, "structure": {"method": "A learned potential's quench, last relaxed in r²SCAN+rVV10 by our DFT code.", "cubic_cell_side_angstrom": 14.043, "positions_angstrom": {"Ga": [[1.1, 9.7, 8.62], [9.62, 6.32, 3.68], [4.49, 9.49, 10.09], [3.26, 1.92, 5.9], [2.69, 1.48, 9.24], [1.32, 4.89, 9.89], [4.67, 12.76, 9.36], [4.77, 3.85, 11.76], [7.9, 8.72, 1.62], [5.92, 6.12, 3.96], [13.53, 3.29, 7.4], [7.81, 5.11, 6.98], [7.75, 5.28, 0.83], [1.99, 5.12, 5.96], [8.18, 3.12, 3.68], [8.4, 4.94, 11.08]], "Se": [[8.7, 0.08, 1.72], [4.04, 5.21, 13.59], [13.65, 4.82, 5.6], [3.09, 3.67, 4.37], [1.25, 1.56, 7.25], [7.75, 7.82, 3.91], [0.41, 7.46, 7.98], [9.66, 2.23, 2.01], [3.87, 7.01, 3.01], [5.62, 10.77, 12.17], [2.14, 10.6, 6.64], [6.62, 7.29, 0.25], [10.81, 11.64, 11.86], [2.69, 2.24, 1.39], [3.03, 7.03, 12.46], [2.91, 11.54, 13.84], [8.66, 12.18, 9.01], [11.96, 0.43, 12.88], [5.38, 10.72, 8.31], [11.77, 8.47, 10.2], [4.08, 13.26, 0.91], [2.43, 13.28, 9.87], [5.94, 0.24, 3.82], [3.92, 13.82, 4.95], [5.98, 7.59, 10.67], [11.94, 1.35, 4.76], [10.24, 8.95, 1.08], [7.11, 1.68, 5.26], [10.9, 9.73, 3.15], [12.71, 2.61, 12.76], [2.95, 5.12, 8.15], [8.87, 11.63, 13.13], [0.91, 6.29, 11.81], [7.29, 8.32, 8.68], [5.66, 5.72, 6.26], [10.24, 13.32, 10.28], [11.72, 7.68, 4.2], [7.7, 3.1, 8.46], [11.63, 1.75, 7.0], [9.49, 4.49, 5.29], [2.27, 9.67, 10.72], [8.09, 3.54, 13.1], [3.22, 0.87, 13.5], [2.41, 7.43, 4.85], [9.47, 12.92, 5.06], [13.21, 3.93, 9.6], [8.76, 9.62, 6.44], [5.84, 13.0, 11.51], [10.03, 5.3, 1.61], [4.7, 2.17, 7.94], [8.95, 6.71, 8.43], [13.14, 3.32, 0.93], [10.23, 12.72, 2.84], [1.35, 3.96, 0.59], [13.69, 9.6, 13.96], [13.22, 11.09, 9.24], [5.89, 0.12, 7.86], [3.66, 8.84, 6.42], [10.2, 10.76, 7.86], [2.56, 2.99, 11.1], [7.05, 10.98, 1.62], [13.12, 11.7, 0.94], [7.67, 11.54, 5.37], [9.3, 6.83, 12.25], [0.51, 8.49, 1.8], [0.83, 12.63, 4.4], [7.83, 9.96, 11.8], [11.58, 6.67, 11.7], [0.02, 2.24, 4.14], [12.88, 12.1, 5.63], [12.13, 7.67, 8.01], [3.55, 9.68, 1.28], [13.98, 13.22, 13.42], [0.13, 0.15, 2.84], [13.06, 6.81, 2.37], [6.34, 4.2, 2.51], [6.13, 2.19, 12.85], [5.0, 10.75, 2.74], [13.58, 12.85, 7.75], [6.14, 5.03, 9.99], [9.72, 3.55, 9.62]]}}, "density": {"method": "The volume that VASP's r²SCAN+rVV10 gave after the learned potential's quench.", "known_error": "It was about 4% under the measured density in 32 chalcogenide glasses and films.", "g_per_cm3": 4.5}, "thermal_conductivity": {"method": "Calculated by the harmonic theory of Allen and Feldman, in r²SCAN+rVV10 without spin, by our plane-wave PAW DFT code. That relaxed the cell's atoms again at its volume, to 0.003 eV/Å, and found its force constants by perturbation theory, at 420 eV and Γ. They were interpolated to 4×4×4 wavevectors. The long-ranged forces of the Born charges are left out in this cell, where the filled and empty levels at that k-point, which may be a defect's, lie within 0.5 eV, and the levels there are smeared by 0.05 eV. A mode's diffusivity sums its couplings to the others by the heat flux, and we gave that sum's delta function a Gaussian's standard deviation of 0.38 meV, which is four spacings of the lower half of the modes. The modes have Bose–Einstein statistics, and the structure is frozen at every temperature. Anharmonicity, the long free paths of sound waves, any electrons' heat and a film's interfaces are left out.", "known_error": "It usually reads low, and it failed its check on changes. For about 35 chalcogenide glasses and films at room temperature, it gave a median of about 0.75 of the measured value, and 0.6 to 1.15 for eight in ten. Most bulk selenides read about 0.7, as did Ge₂Sb₂Te₅, the best-measured film, while one laboratory's films and two Te-rich glasses mostly read high. It followed the changes among bulk Ge–Ga–Se glasses, but among like tellurides it did worse than assuming none. Other temperatures are unchecked, and many such glasses soften or crystallise below 600 K.", "at_300_k_w_per_m_k": 0.149, "along_x_y_and_z_at_300_k_w_per_m_k": [0.139, 0.162, 0.147], "by_temperature_w_per_m_k": {"100 K": 0.136, "150 K": 0.144, "200 K": 0.147, "250 K": 0.148, "300 K": 0.149, "400 K": 0.15, "500 K": 0.15, "600 K": 0.151}}, "run_times": ["r²SCAN+rVV10 relaxation, perturbation theory and Allen–Feldman sums in our DFT code (97 atoms): 3,716 s on 16 vCPUs (AMD EPYC)."]}